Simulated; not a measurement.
{"formula": "Rb2Tl2GeO4", "space_group": "P2_1/m", "property": "electric field gradients and quadrupole couplings", "method": {"name": "r²SCAN+rVV10", "program": "dft", "known_error": "In our tests on 74 crystals, 83 quadrupole couplings of various elements lay typically 10% from the measured ones, and within 25% four times in five, though small ones can be far off."}, "notes": ["The gradients are for atoms at rest. Vzz is the tensor's principal value of largest size. A coupling is the size of eQVzz/h, for the isotope's tabulated quadrupole moment Q (Stone, IAEA, INDC(NDS)-0833, 2021). A site's number counts its element's sites in the structure's order.", "Spin–orbit coupling is left out, which can move the gradients at and beside Tl. In our tests it moved some heavy elements' by next to nothing, and Bi's in Bi₂Se₃ by over half.", "We haven't compared a gradient at Tl1 and Tl2 with measurement, so the known error doesn't cover it.", "The remaining notes are on the crystal's structure and ground state.", "The gap in r²SCAN+rVV10 is typically 20 to 30% too narrow, by our tests."], "caution": "Some of these results are doubtful; see the notes after them.", "structure": {"cell": {"a": 5.704, "b": 5.862, "c": 10.97, "beta": 98.52}, "sites": [["Rb", "2e", 0.1965, 0.25, 0.2967], ["Rb", "2e", 0.7655, 0.25, 0.492], ["Tl", "2e", 0.5856, 0.25, 0.089], ["Tl", "2e", 0.9823, 0.25, 0.8973], ["Ge", "2e", 0.3468, 0.25, 0.7027], ["O", "2e", 0.2728, 0.25, 0.5431], ["O", "2e", 0.6578, 0.25, 0.7392], ["O", "4f", 0.2097, 0.0143, 0.7684]], "relaxed_in": "r²SCAN+rVV10", "starting_structure": "a calculated one from the Open Quantum Materials Database"}, "values": {"sites": {"Rb1": {"Vzz_1e21_V_per_m2": 4.1, "asymmetry": 0.53, "Vzz_axis": "at 49° to its shortest bond (to O)", "isotope": "87Rb", "quadrupole_coupling_size_MHz": 13.2, "highest_NQR_line_MHz": 6.92}, "Rb2": {"Vzz_1e21_V_per_m2": 4.12, "asymmetry": 0.42, "Vzz_axis": "at 46° to its shortest bond (to O)", "isotope": "87Rb", "quadrupole_coupling_size_MHz": 13.3, "highest_NQR_line_MHz": 6.84}, "Tl1": {"Vzz_1e21_V_per_m2": 33.4, "asymmetry": 0.73}, "Tl2": {"Vzz_1e21_V_per_m2": 24.3, "asymmetry": 0.86}, "Ge": {"Vzz_1e21_V_per_m2": 5.43, "asymmetry": 0.73, "isotope": "73Ge", "quadrupole_coupling_size_MHz": 25.7, "highest_NQR_line_MHz": 4.1}, "O1": {"Vzz_1e21_V_per_m2": 8.86, "asymmetry": 0.14, "isotope": "17O", "quadrupole_coupling_size_MHz": 5.48, "highest_NQR_line_MHz": 1.64}, "O2": {"Vzz_1e21_V_per_m2": 9.65, "asymmetry": 0.12, "isotope": "17O", "quadrupole_coupling_size_MHz": 5.97, "highest_NQR_line_MHz": 1.79}, "O3": {"Vzz_1e21_V_per_m2": 6.91, "asymmetry": 0.54, "isotope": "17O", "quadrupole_coupling_size_MHz": 4.28, "highest_NQR_line_MHz": 1.22}}}, "ground_state": {"method": "r²SCAN+rVV10", "program": "dft", "energy_above_hull_meV_per_atom": 0, "magnetic_order": "none"}, "notes_on_the_results": {"notes": ["Where the asymmetry is near 1, Vzz's sign and axis say little.", "The remaining notes are on the crystal's structure and ground state.", "The crystal's relaxation began in space group P-1 with 18 atoms in the primitive cell, and ended within 0.03 Å of the higher symmetry of space group P2_1/m."]}, "run_times": {"this_property": ["r²SCAN+rVV10 single point with electric field gradients (18 atoms, 120 k-points): 11 s on 16 vCPUs (AMD EPYC)."]}}